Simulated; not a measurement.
{"material": "ZrO2 with Ce on 6.25% of the cation sites, with the dopants filling adjacent cation planes in turn, normal to the polar phase's c axis, stress-free", "wanted": "its permittivity, stiffness and piezoelectric constants", "series": ["ZrO2 with 2 Ce on cation sites, in a cell of 32 formula units, stress-free: the dopants' arrangement changes", "ZrO2 with 2 X on cation sites, in a cell of 32 formula units, with the dopants filling adjacent cation planes in turn, normal to the polar phase's c axis, stress-free: the element X changes", "ZrO2 with n Ce on cation sites, in a cell of 32 formula units, with the dopants filling adjacent cation planes in turn, normal to the polar phase's c axis, stress-free: the number n changes"], "method": "Plane-wave PAW DFT in our DFT code, at 0 K, in a neutral periodic cell of 32 formula units, Zr30Ce2O64, with a smooth cutoff centred at 570 eV (510 in HSE06). Structures were searched with the learned potential PET-MAD, and relaxed on the forces of r²SCAN+rVV10. The search for the tetragonal phase leans against forms in which Hf and Zr lose their eighth bond, so such a form can lie lower. The cell's edges are relaxed and its angles held, but for the monoclinic one. Values in r²SCAN, PBEsol, LDA and HSE06 are each relaxed again in that functional, on its own lattice. Gaps are between the last filled and the first empty level on four k-points that include Γ, after a search for lower electronic states. Optical permittivities and Born charges are by perturbation theory, on k-points that our DFT code refines. The ions' harmonic response, the stiffness and the Berry phases are by finite differences on the k-point (¼, ¼, ¼), and in HSE06 on those four points.", "definitions": "Permittivities are relative and at fixed strain, stiffnesses are at fixed field, and piezoelectric constants are the proper ones. All are those of one domain, with no part from moving walls, hopping defects or a change of phase. Axes 1, 2 and 3 are x, y and z, which lie along or near each cell's a, b and c. In the polar phase a is the long axis, and c points along the polarisation as counted from the fluorite structure. The tetragonal phase has a cell like the fluorite's, and its fourfold axis is that of its largest shift, which is usually a. d33f is along c, with the plane across it clamped. A mean is a third of the trace. The effective polar frequency is that at which one vibration with all the Born charges' strength would give the ions' part of the permittivity. The shifts are means along axis 3, for a field or a strain along it, and linearity is tested only there. Coordinations are Hoppe's effective ones.", "known_errors": ["Mean errors of r²SCAN+rVV10 against measurements at room temperature, with marks that were set beforehand: monoclinic and polar fluorites' static permittivity, 17% on 4 values (mark 25%); bulk yttria-stabilised zirconia's static permittivity, 21% on 4 values (mark 20%) and 44% on 1 change with doping, which misses; doped tetragonal and cubic films' static permittivity, 41% on 6 values (mark 25%), which misses; yttria-stabilised zirconia's optical permittivity, 9% on 1 value (mark 10%).", "For HfO2 and its alloys alone, the sizes were off by these amounts: static permittivity −31 to +145% (8 values).", "For ZrO2 and its alloys alone, the sizes were off by these amounts: static permittivity −11 to +27% (6 values); optical permittivity +9% (1 value).", "Laboratories differ by up to about half on these permittivities. Stiffnesses, piezoelectric constants, strained films and uncompensated vacancies weren't checked against measurements.", "Against denser k-meshes, in one or two doped cells, the semilocal permittivities, stiffnesses and e33 moved by 0.2% at most, and the shears' e by under 2%, but the one k-point splits tetragonal HfO2's two equal principal values by up to 6%.", "In 16 polar cells VASP, along our DFT code's patterns of shifts, differed on average by 2.9% in the ions' part of ε33, 3.7% in e33 and 0.6% in C33.", "In 3 doped hafnias, the standard deviation between two or three quasi-random arrangements was 0 to 2% in the monoclinic phase's mean static permittivity, 1 to 5% in the polar one's, 18 to 39% in the tetragonal one's and 7 to 43% in e33.", "In 5 doped zirconias, the standard deviation between two or three quasi-random arrangements was 0 to 1% in the monoclinic phase's mean static permittivity, 1 to 10% in the polar one's, 2 to 7% in the tetragonal one's and 3 to 32% in e33."], "phases": {"polar orthorhombic (Pca2₁)": {"mean_static_permittivity": {"r²SCAN+rVV10": 26.6, "r²SCAN": 27.5, "PBEsol": 28.0, "LDA": 26.3, "HSE06": 26.3}, "static_permittivity_11_22_33": {"r²SCAN+rVV10": [22.4, 27.9, 29.5], "r²SCAN": [22.9, 29.1, 30.4], "PBEsol": [23.7, 30.0, 30.4], "LDA": [22.3, 27.8, 28.8], "HSE06": [21.8, 27.9, 29.2]}, "mean_optical_permittivity": {"r²SCAN+rVV10": 5.18, "r²SCAN": 5.16, "PBEsol": 5.67, "LDA": 5.65, "HSE06": 4.74}, "e33_C_per_m2": {"r²SCAN+rVV10": -1.85, "r²SCAN": -1.62, "PBEsol": -1.72, "LDA": -2.0, "HSE06": -1.5}, "e31_C_per_m2": {"r²SCAN+rVV10": -1.69, "r²SCAN": -1.95, "PBEsol": -1.52, "LDA": -1.13, "HSE06": -2.02}, "e32_C_per_m2": {"r²SCAN+rVV10": -2.01, "r²SCAN": -1.98, "PBEsol": -1.88, "LDA": -1.82, "HSE06": -1.87}, "e15_C_per_m2": {"r²SCAN+rVV10": -0.22, "r²SCAN": -0.27, "PBEsol": -0.21, "LDA": -0.12, "HSE06": -0.3}, "e24_C_per_m2": {"r²SCAN+rVV10": 0.73, "r²SCAN": 0.73, "PBEsol": 0.78, "LDA": 0.78, "HSE06": 0.65}, "d33_pm_per_V": {"r²SCAN+rVV10": -3.2, "r²SCAN": -2.2, "PBEsol": -3.0, "LDA": -4.2, "HSE06": -1.8}, "d31_pm_per_V": {"r²SCAN+rVV10": -2.3, "r²SCAN": -3.8, "PBEsol": -2.0, "LDA": -0.1, "HSE06": -4.4}, "d32_pm_per_V": {"r²SCAN+rVV10": -3.3, "r²SCAN": -3.1, "PBEsol": -3.3, "LDA": -3.2, "HSE06": -2.6}, "d15_pm_per_V": {"r²SCAN+rVV10": -2.6, "r²SCAN": -3.4, "PBEsol": -2.6, "LDA": -1.4, "HSE06": -3.8}, "d24_pm_per_V": {"r²SCAN+rVV10": 8.6, "r²SCAN": 8.8, "PBEsol": 9.8, "LDA": 9.3, "HSE06": 7.5}, "d33f_pm_per_V": {"r²SCAN+rVV10": -5.07, "r²SCAN": -4.33, "PBEsol": -4.81, "LDA": -5.45, "HSE06": -3.82}, "C11_C22_C33_GPa": {"r²SCAN+rVV10": [362, 381, 366], "r²SCAN": [340, 381, 373], "PBEsol": [352, 371, 358], "LDA": [389, 390, 367], "HSE06": [338, 399, 392]}, "C23_C13_C12_GPa": {"r²SCAN+rVV10": [127, 110, 146], "r²SCAN": [128, 102, 135], "PBEsol": [127, 113, 145], "LDA": [135, 130, 166], "HSE06": [133, 100, 133]}, "C44_C55_C66_GPa": {"r²SCAN+rVV10": [85, 84, 119], "r²SCAN": [83, 78, 114], "PBEsol": [79, 78, 114], "LDA": [84, 87, 123], "HSE06": [87, 76, 115]}, "Hill_bulk_and_shear_moduli_GPa": {"r²SCAN+rVV10": [208, 104], "r²SCAN": [202, 101], "PBEsol": [205, 99], "LDA": [223, 105], "HSE06": [206, 104]}, "gap_eV": {"r²SCAN+rVV10": 2.39, "r²SCAN": 2.35, "PBEsol": 2.1, "LDA": 2.17, "HSE06": 4.11}, "lattice_constants_A": {"r²SCAN+rVV10": [5.29, 5.089, 5.109], "r²SCAN": [5.305, 5.1, 5.124], "PBEsol": [5.274, 5.079, 5.097], "LDA": [5.229, 5.045, 5.058], "HSE06": [5.287, 5.084, 5.108]}, "what_explains_them_in_r²SCAN+rVV10": {"volume_per_cation_site_A3": 34.38, "density_g_per_cm3": 6.098, "by_element": {"Ce": {"coordination": 6.7, "bond_A": 2.262, "bader_charge_e": 2.41, "mean_born_charge_e": 5.54, "shift_against_O_pm_per_MV_per_cm": 1.31, "shift_against_O_pm_per_percent_of_strain": -1.94}, "Zr": {"coordination": 6.7, "bond_A": 2.149, "bader_charge_e": 2.69, "mean_born_charge_e": 5.41, "shift_against_O_pm_per_MV_per_cm": 0.99, "shift_against_O_pm_per_percent_of_strain": -1.28}, "O": {"coordination": 3.4, "bond_A": 2.153, "bader_charge_e": -1.34, "mean_born_charge_e": -2.71}}, "largest_shear_stress_that_the_held_shape_leaves_GPa": 0.3, "anions'_mean_polar_shift_A": 0.278, "effective_polar_frequency_per_cm": 296, "ions'_part_of_the_permittivity_33": {"linear": 24.3, "between fields of ±1 MV/cm": 24.4}, "with_the_ions_clamped": {"e33_C_per_m2": 0.66, "C33_GPa": 416}, "ions'_part_of_e33_C_per_m2": {"linear": -2.51, "between strains of ±0.5%": -2.51}}}, "tetragonal (P4₂/nmc)": {"mean_static_permittivity": {"r²SCAN+rVV10": 47.7, "r²SCAN": 55.9, "PBEsol": 50.0, "LDA": 39.3, "HSE06": 52.0}, "static_permittivity's_principal_values": {"r²SCAN+rVV10": [19.4, 60.6, 63.0], "r²SCAN": [19.2, 72.9, 75.7], "PBEsol": [21.0, 62.9, 66.2], "LDA": [21.7, 46.7, 49.5], "HSE06": [19.3, 67.5, 69.3]}, "mean_optical_permittivity": {"r²SCAN+rVV10": 5.23, "r²SCAN": 5.2, "PBEsol": 5.74, "LDA": 5.75, "HSE06": 4.8}, "Hill_bulk_and_shear_moduli_GPa": {"r²SCAN+rVV10": [192, 76]}, "gap_eV": {"r²SCAN+rVV10": 2.69, "r²SCAN": 2.64, "PBEsol": 2.39, "LDA": 2.48, "HSE06": 4.31}, "lattice_constants_A": {"r²SCAN+rVV10": [5.217, 5.105, 5.104], "r²SCAN": [5.245, 5.116, 5.115], "PBEsol": [5.192, 5.092, 5.09], "LDA": [5.125, 5.055, 5.053], "HSE06": [5.219, 5.097, 5.096]}, "share_of_Hf_and_Zr_with_eight_bonds_of_those_that_vacancies_allow": {"r²SCAN+rVV10": 1.0, "r²SCAN": 1.0, "PBEsol": 1.0, "LDA": 1.0, "HSE06": 1.0}, "what_explains_them_in_r²SCAN+rVV10": {"volume_per_cation_site_A3": 33.99, "density_g_per_cm3": 6.17, "by_element": {"Ce": {"coordination": 7.7, "bond_A": 2.296, "bader_charge_e": 2.42, "mean_born_charge_e": 5.4, "shift_against_O_pm_per_MV_per_cm": 1.51}, "Zr": {"coordination": 6.7, "bond_A": 2.157, "bader_charge_e": 2.7, "mean_born_charge_e": 5.48, "shift_against_O_pm_per_MV_per_cm": 2.33}, "O": {"coordination": 3.4, "bond_A": 2.166, "bader_charge_e": -1.34, "mean_born_charge_e": -2.74}}, "anions'_mean_tetragonal_shift_along_a_b_c_A": [0.25, 0.03, 0.0], "effective_polar_frequency_per_cm": 212, "ions'_part_of_the_permittivity_33": {"linear": 57.5, "between fields of ±1 MV/cm": 57.3}}}, "monoclinic (P2₁/c)": {"mean_static_permittivity": {"r²SCAN+rVV10": 20.7, "r²SCAN": 20.9, "PBEsol": 21.5, "LDA": 20.3, "HSE06": 20.0}, "static_permittivity's_principal_values": {"r²SCAN+rVV10": [17.0, 21.7, 23.3], "r²SCAN": [17.5, 21.8, 23.5], "PBEsol": [17.8, 22.3, 24.3], "LDA": [16.8, 21.1, 23.0], "HSE06": [17.1, 20.7, 22.3]}, "mean_optical_permittivity": {"r²SCAN+rVV10": 5.01, "r²SCAN": 4.96, "PBEsol": 5.44, "LDA": 5.44, "HSE06": 4.57}, "Hill_bulk_and_shear_moduli_GPa": {"r²SCAN+rVV10": [156, 88]}, "gap_eV": {"r²SCAN+rVV10": 2.46, "r²SCAN": 2.41, "PBEsol": 2.17, "LDA": 2.24, "HSE06": 4.14}, "lattice_constants_A": {"r²SCAN+rVV10": [5.31, 5.152, 5.256], "r²SCAN": [5.362, 5.182, 5.243], "PBEsol": [5.324, 5.156, 5.229], "LDA": [5.263, 5.112, 5.203], "HSE06": [5.355, 5.177, 5.212]}, "what_explains_them_in_r²SCAN+rVV10": {"angles_deg": [90.0, 90.0, 99.0], "volume_per_cation_site_A3": 35.5, "density_g_per_cm3": 5.906, "by_element": {"Ce": {"coordination": 6.8, "bond_A": 2.253, "bader_charge_e": 2.4, "mean_born_charge_e": 5.54, "shift_against_O_pm_per_MV_per_cm": 0.61}, "Zr": {"coordination": 6.7, "bond_A": 2.146, "bader_charge_e": 2.68, "mean_born_charge_e": 5.33, "shift_against_O_pm_per_MV_per_cm": 0.59}, "O": {"coordination": 3.4, "bond_A": 2.151, "bader_charge_e": -1.33, "mean_born_charge_e": -2.67}}, "largest_shear_stress_that_the_held_shape_leaves_GPa": 0.2, "effective_polar_frequency_per_cm": 340, "ions'_part_of_the_permittivity_33": {"linear": 16.5, "between fields of ±1 MV/cm": 16.5}}}}, "changes": {"from": "ZrO2 with Ce on 6.25% of the cation sites, stress-free", "the polar phase's mean static permittivity": {"r²SCAN+rVV10": 0.3, "r²SCAN": 0.3, "PBEsol": 0.2, "LDA": 0.3, "HSE06": 0.2, "methods_agree_on_the_sign": "too close to tell"}, "the polar phase's e33, in C/m²": {"r²SCAN+rVV10": -0.07, "r²SCAN": -0.05, "PBEsol": -0.06, "LDA": -0.1, "HSE06": -0.02, "methods_agree_on_the_sign": "yes"}, "the polar phase's d33 with its plane clamped, in pm/V": {"r²SCAN+rVV10": -0.2, "r²SCAN": -0.11, "PBEsol": -0.15, "LDA": -0.26, "HSE06": -0.03, "methods_agree_on_the_sign": "too close to tell"}, "the tetragonal phase's mean static permittivity": {"r²SCAN+rVV10": 0.4, "r²SCAN": 0.4, "PBEsol": 0.5, "LDA": 0.5, "HSE06": 0.4, "methods_agree_on_the_sign": "too close to tell"}, "the monoclinic phase's mean static permittivity": {"r²SCAN+rVV10": 0.0, "r²SCAN": 0.0, "PBEsol": 0.0, "LDA": 0.0, "HSE06": 0.0, "methods_agree_on_the_sign": "too close to tell"}}, "r²SCAN+rVV10_structure_of_the_polar_phase": {"cell_A": [[10.58, 0.0, 0.0], [0.0, 10.178, 0.0], [0.0, 0.0, 10.218]], "fractional_positions": {"Ce": "0.9869 0.9961 0.9954; 0.2422 0.2548 0.9972", "Zr": "0.9832 0.9922 0.4995; 0.0140 0.7550 0.7475; 0.0148 0.7574 0.2491; 0.9847 0.4910 0.0015; 0.9836 0.4919 0.4997; 0.0131 0.2617 0.7455; 0.0144 0.2622 0.2555; 0.7613 0.9919 0.7465; 0.7644 0.9911 0.2525; 0.7348 0.7584 0.0013; 0.7350 0.7577 0.4997; 0.7648 0.4921 0.7507; 0.7653 0.4917 0.2493; 0.7320 0.2601 0.0004; 0.7328 0.2583 0.4997; 0.4857 0.9887 0.0028; 0.4845 0.9918 0.5005; 0.5161 0.7582 0.7500; 0.5159 0.7582 0.2519; 0.4875 0.4955 0.0000; 0.4848 0.4916 0.4997; 0.5154 0.2594 0.7504; 0.5155 0.2581 0.2516; 0.2661 0.9873 0.7489; 0.2653 0.9886 0.2553; 0.2367 0.7556 0.0001; 0.2333 0.7582 0.4997; 0.2656 0.4947 0.7468; 0.2655 0.4928 0.2513; 0.2350 0.2577 0.4998", "O": "0.8619 0.8537 0.8698; 0.8839 0.8565 0.6233; 0.8654 0.8564 0.3754; 0.8776 0.8504 0.1281; 0.9327 0.5893 0.8190; 0.8171 0.5916 0.5712; 0.9337 0.5899 0.3202; 0.8164 0.5893 0.0690; 0.8646 0.3557 0.8745; 0.8824 0.3573 0.6230; 0.8640 0.3575 0.3754; 0.8835 0.3563 0.1256; 0.9226 0.0949 0.8068; 0.8126 0.0888 0.5645; 0.9324 0.0903 0.3189; 0.8093 0.0939 0.0747; 0.6145 0.8938 0.8737; 0.6333 0.8923 0.6228; 0.6151 0.8934 0.3748; 0.6334 0.8950 0.1247; 0.6822 0.6582 0.8215; 0.5671 0.6584 0.5707; 0.6842 0.6590 0.3207; 0.5686 0.6600 0.0725; 0.6162 0.3946 0.8745; 0.6341 0.3933 0.6248; 0.6148 0.3937 0.3747; 0.6358 0.3938 0.1247; 0.6774 0.1576 0.8221; 0.5659 0.1580 0.5735; 0.6813 0.1594 0.3218; 0.5616 0.1614 0.0710; 0.3674 0.8575 0.8757; 0.3843 0.8566 0.6256; 0.3656 0.8558 0.3772; 0.3871 0.8511 0.1263; 0.4325 0.5956 0.8218; 0.3170 0.5915 0.5696; 0.4333 0.5921 0.3222; 0.3169 0.5895 0.0698; 0.3718 0.3655 0.8684; 0.3846 0.3563 0.6224; 0.3648 0.3567 0.3744; 0.3914 0.3645 0.1285; 0.4223 0.0995 0.8300; 0.3164 0.0904 0.5727; 0.4328 0.0910 0.3241; 0.3178 0.0779 0.0788; 0.1206 0.8848 0.8691; 0.1336 0.8933 0.6225; 0.1138 0.8925 0.3751; 0.1405 0.8860 0.1290; 0.1830 0.6569 0.8188; 0.0669 0.6581 0.5701; 0.1827 0.6592 0.3213; 0.0648 0.6616 0.0670; 0.1142 0.3949 0.8711; 0.1344 0.3930 0.6244; 0.1161 0.3941 0.3778; 0.1291 0.4037 0.1300; 0.1673 0.1471 0.8175; 0.0639 0.1621 0.5651; 0.1838 0.1593 0.3211; 0.0652 0.1670 0.0817"}}, "run_times": ["one phase's search with PET-MAD, and its r²SCAN+rVV10 relaxations in our DFT code, 6 runs (96 atoms): 131 to 384 s each on 8 vCPUs (AMD EPYC, Intel Xeon).", "r²SCAN+rVV10 relaxations and responses to fields and strains, for 3 phases, in our DFT code (96 atoms): 5,448 s on 16 vCPUs (Intel Xeon).", "the phases relaxed again in r²SCAN, in our DFT code, with steps from PET-MAD (96 atoms): 260 s on 8 vCPUs (Intel Xeon).", "r²SCAN relaxations and responses to fields and strains, for 3 phases, in our DFT code (96 atoms): 2,292 s on 16 vCPUs (Intel Xeon 6975P-C).", "the phases relaxed again in PBEsol, in our DFT code, with steps from PET-MAD (96 atoms): 97 s on 8 vCPUs (AMD EPYC).", "PBEsol relaxations and responses to fields and strains, for 3 phases, in our DFT code (96 atoms): 1,645 s on 16 vCPUs (Intel Xeon 6975P-C).", "the phases relaxed again in LDA, in our DFT code, with steps from PET-MAD (96 atoms): 429 s on 8 vCPUs (Intel Xeon).", "LDA relaxations and responses to fields and strains, for 3 phases, in our DFT code (96 atoms): 1,880 s on 16 vCPUs (AMD EPYC 9755).", "HSE06 relaxations and responses to fields and strains, for 3 phases, in our DFT code (96 atoms): 24,557 s on 16 vCPUs (Intel Xeon)."]}